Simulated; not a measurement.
{"formula": "Nb2Te", "space_group": "P4/nmm", "property": "electric field gradients and quadrupole couplings", "method": {"name": "r²SCAN+rVV10", "program": "our DFT code", "known_error": "In our tests on 74 crystals, 83 quadrupole couplings of various elements lay typically 10% from the measured ones, and within 25% four times in five, though small ones can be far off."}, "notes": ["The gradients are for atoms at rest. Vzz is the tensor's principal value of largest size. A coupling is the size of eQVzz/h, for the isotope's tabulated quadrupole moment Q (Stone, IAEA, INDC(NDS)-0833, 2021). A site's number counts its element's sites in the structure's order.", "Spin–orbit coupling is left out, which can move the gradients at and beside Te. In our tests it moved some heavy elements' by next to nothing, and Bi's in Bi₂Se₃ by over half."], "caution": "Some of these results are doubtful; see the notes after them.", "values": {"sites": {"Nb1": {"Vzz_1e21_V_per_m2": 4.77, "asymmetry": 0.0, "Vzz_axis": "along c (along its bonds to Nb and Te)", "isotope": "93Nb", "quadrupole_coupling_size_MHz": 36.9, "highest_NQR_line_MHz": 6.15}, "Nb2": {"Vzz_1e21_V_per_m2": 0.32, "asymmetry": 0.0, "Vzz_axis": "along c (towards a neighbouring Nb)", "isotope": "93Nb", "quadrupole_coupling_size_MHz": 2.45, "highest_NQR_line_MHz": 0.409}, "Te": {"Vzz_1e21_V_per_m2": 0.92, "asymmetry": 0.0}}}, "structure": {"origin_choice": 2, "cell": {"a": 3.48, "c": 10.7}, "sites": [["Nb", "2c", 0.25, 0.25, 0.0704], ["Nb", "2c", 0.25, 0.25, 0.7825], ["Te", "2c", 0.25, 0.25, 0.3528]], "relaxed_in": "r²SCAN+rVV10", "starting_structure": "a calculated one, made by putting other elements into a structure from the Materials Project or the Crystallography Open Database and relaxing it with the learned potential PET-OMat"}, "ground_state": {"method": "r²SCAN+rVV10", "program": "our DFT code", "energy_above_hull_meV_per_atom": 3, "magnetic_order": "none"}, "notes_on_the_results": {"notes": ["At Nb2, a coarser mesh of k-points changes the gradient by 16%.", "By Löwdin's projections, Nb1's d orbitals hold 4.26 electrons, and dxy + dx²−y² − (dxz + dyz)/2 − dz² is 0.00, with z along the axis of Vzz; Nb2's d orbitals hold 4.41 electrons, and dxy + dx²−y² − (dxz + dyz)/2 − dz² is −0.13, with z along the axis of Vzz. These counts move charge from anions to cations, so they compare only between sites with like neighbours, and to about 0.03 electron. A positive imbalance makes Vzz more positive, but uneven p orbitals, which aren't counted, often outweigh it.", "At Te, a coarser mesh of k-points may change the gradient by up to a quarter, or by 0.04 × 10²¹ V/m² where it is small.", "The remaining notes are on the crystal's structure and ground state.", "An estimate puts this formula's other structure higher. It rests on a stored DFT result in VASP's r²SCAN+rVV10, shifted by a fit to the scale of our DFT code's r²SCAN+rVV10. Only the shift depends on a structure that a learned potential relaxed."]}, "run_times": {"this_property": ["Our DFT code, r²SCAN+rVV10 single point with electric field gradients (6 atoms, 3,240 k-points): 10 s on 16 vCPUs (AMD EPYC).", "Our DFT code, r²SCAN+rVV10 single point with electric field gradients (6 atoms, 1,352 k-points): 18 s on 4 vCPUs (AMD EPYC).", "Our DFT code, r²SCAN+rVV10 single point (6 atoms, 726 k-points): 15 s on 4 vCPUs (AMD EPYC).", "Together these used 4.9 vCPU-minutes."]}}